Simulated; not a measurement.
{"formula": "Cs2CaV2O7", "space_group": "P2_1/c", "property": "relaxed structure and formation energy", "method": {"name": "r²SCAN", "program": "dft", "known_error": "On oxides and halides in our tests, it missed measured formation enthalpies by 0.07 eV per atom and volumes by 1% on average. Its competing phases and elements may have used any of our builds. Put on one zero, their energies agreed within 0.13 meV per atom in nine of ten, but about one magnetic run in fifty ended in another state."}, "notes": ["A learned potential took the relaxation's first steps, and DFT finished it. No distortion of lower symmetry was looked for, except any that an order of spins or orbitals brings, so the crystal may be unstable against one.", "The hull is built from a list of measured and predicted phases of these elements, in the same method. Most of those were relaxed by a learned potential and then loosely by DFT, which in a few left the potential's cell as it was.", "In our tests the cohesive energies of 22 transition metals missed by 0.4 eV per atom on average, and a compound carries its elements' errors in proportion.", "A label such as Cs1 counts that element's sites, in the structure's order.", "The formation energy is relative to bcc Cs, fcc Ca, bcc V and O₂ molecules.", "Our list of phases has no other structure of this formula, so none was compared.", "In a chromate or an alkali metal's vanadate, the gap in r²SCAN can be too wide, as four were by 15 to 23% in our tests."], "structure": {"cell": {"a": 10.603, "b": 6.117, "c": 15.346, "beta": 117.21}, "sites": [["Cs", "4e", 0.0079, 0.2288, 0.1428], ["Cs", "4e", 0.4653, 0.2273, 0.3266], ["Ca", "4e", 0.2651, 0.2428, 0.5165], ["V", "4e", 0.1648, 0.7374, 0.1339], ["V", "4e", 0.3303, 0.7311, 0.3788], ["O", "4e", 0.0129, 0.2151, 0.431], ["O", "4e", 0.1984, 0.6928, 0.7569], ["O", "4e", 0.2269, 0.5541, 0.5928], ["O", "4e", 0.2457, 0.0002, 0.6331], ["O", "4e", 0.2846, 0.0166, 0.9042], ["O", "4e", 0.3201, 0.5735, 0.9521], ["O", "4e", 0.4906, 0.7222, 0.3807]], "relaxed_in": "r²SCAN", "before_relaxation": {"source": "a calculated one from the Materials Project", "space_group": "P2_1/c", "cell": {"a": 10.747, "b": 6.186, "c": 15.757, "beta": 117.08}, "sites": [["Cs", "4e", 0.0148, 0.2329, 0.1497], ["Cs", "4e", 0.4666, 0.2279, 0.3281], ["Ca", "4e", 0.2637, 0.244, 0.5146], ["V", "4e", 0.1654, 0.7383, 0.1322], ["V", "4e", 0.3287, 0.7289, 0.3781], ["O", "4e", 0.0132, 0.215, 0.4279], ["O", "4e", 0.2038, 0.6969, 0.7556], ["O", "4e", 0.2253, 0.5458, 0.5925], ["O", "4e", 0.2467, 0, 0.6289], ["O", "4e", 0.2783, 0.0191, 0.9019], ["O", "4e", 0.3117, 0.5707, 0.9469], ["O", "4e", 0.4943, 0.7199, 0.386]]}}, "values": {"formation_energy_eV_per_atom": -2.744, "energy_above_hull_meV_per_atom": 0, "cohesive_energy_eV_per_atom": 5.47, "band_gap_eV": 3.86, "gap_is_direct": true, "least_direct_gap_eV": 3.86, "density_g_per_cm3": 3.9, "volume_Å3_per_atom": 18.44, "magnetic_order": "none", "dimensions_of_bonding": 3, "is_polar": false, "nearest_neighbours_Å": {"V–O": 1.68, "Ca–O": 2.35, "Cs–O": 3.08}, "neighbours": {"Cs1": "10 O at 3.08 to 3.49 Å and 3 V (1 at 3.45, 1 at 3.47 and 1 at 3.56 Å) [2 more O at 4.04 to 4.05 Å]", "Cs2": "11 O at 3.10 to 3.73 Å and 3 V (1 at 3.60, 1 at 3.64 and 1 at 3.68 Å) [1 more O at 4.15 Å]", "Ca": "6 O at 2.35 to 2.40 Å [CaO₆ octahedron, angles 85 to 98°]", "V1 and V2": "4 O at 1.68 to 1.81 Å [VO₄ tetrahedron, angles 105 to 113°]", "O1, O4, O6 and O7": "1 V at 1.68 to 1.69 Å, 1 Ca at 2.35 to 2.40 Å and 3 Cs at 3.08 to 3.49 Å", "O2": "2 V at 1.81 Å (135° apart) and 3 Cs (1 at 3.23, 1 at 3.25 and 1 at 3.60 Å)", "O3": "1 V at 1.68 Å, 1 Ca at 2.37 Å and 4 Cs at 3.21 to 3.73 Å", "O5": "1 V at 1.69 Å, 1 Ca at 2.35 Å and 2 Cs at 3.10 and 3.22 Å"}, "shortest_distances_of_other_pairs_Å": {"V–V": 3.34, "Ca–V": 3.84, "Cs–Ca": 3.99}, "lowest_mixture_of_other_formulas": [{"formula": "Cs5V3O10", "space_group": "P4_12_12", "share_of_atoms": 0.6, "formation_energy_eV_per_atom": -2.503, "structure_is_by_analogy": true}, {"formula": "Ca2V2O7", "space_group": "P-1", "share_of_atoms": 0.229, "formation_energy_eV_per_atom": -3.016, "structure_is_from": "the Materials Project"}, {"formula": "Ca10V6O25", "space_group": "P-6", "share_of_atoms": 0.171, "formation_energy_eV_per_atom": -3.093, "structure_is_from": "the Materials Project"}], "energy_above_that_mixture_meV_per_atom": -23}, "notes_on_the_results": {"notes": ["Through its 6 O, Ca shares corners with 6 V. Through its 4 O, each V shares corners with 3 Ca and 1 V (V–O–V 135°). That count leaves out Cs.", "The relaxed crystal is itself among the listed phases, one from the Materials Project, and the Materials Project or the COD lists a sample in its space group.", "No moments survive from a start with parallel spins.", "The band gap is direct, at Γ."]}, "run_times": {"relaxation_and_ground_state": ["The learned potential PET-OMat, first guess at the structure, which DFT may not use (48 atoms): 17 s on 4 vCPUs (Intel Xeon).", "r²SCAN single point, 2 runs (48 atoms): 18 s (12 k-points, spin-polarised) and 22 s (50 k-points) on 16 vCPUs (AMD EPYC).", "r²SCAN relaxation (48 atoms, 12 k-points, 8 steps): 23 s on 16 vCPUs (AMD EPYC).", "r²SCAN single point with band energies, 3 runs (48 atoms, 12 k-points): from 17 s (bands at 10 k-points) to 44 s (bands at 48 k-points) on 16 vCPUs (AMD EPYC), summing to 80 s.", "Together these used 39 vCPU-minutes."]}}